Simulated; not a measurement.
{"formula": "Cs3Cu3As2", "space_group": "R-3m", "property": "relaxed structure and formation energy", "method": {"name": "r²SCAN+rVV10", "program": "dft"}, "notes": ["A learned potential took the relaxation's first steps, and DFT finished it. No distortion of lower symmetry was looked for, except any that an order of spins or orbitals brings, so the crystal may be unstable against one.", "The hull is built from a list of measured and predicted phases of these elements, in the same method. Most of those were relaxed by a learned potential and then loosely by DFT, which in a few left the potential's cell as it was.", "In our tests the cohesive energies of 22 transition metals missed by 0.4 eV per atom on average, and a compound carries its elements' errors in proportion.", "A label such as Cs1 counts that element's sites, in the structure's order.", "The formation energy is relative to bcc Cs, fcc Cu and grey As.", "Our list of phases has no other structure of this formula, so none was compared.", "The gap in r²SCAN+rVV10 is typically 20 to 30% too narrow, by our tests."], "values": {"formation_energy_eV_per_atom": -0.371, "energy_above_hull_meV_per_atom": 12, "cohesive_energy_eV_per_atom": 2.98, "band_gap_eV": 1.45, "gap_is_direct": false, "least_direct_gap_eV": 1.54, "density_g_per_cm3": 5.21, "volume_Å3_per_atom": 29.43, "magnetic_order": "none", "dimensions_of_bonding": 3, "is_polar": false, "nearest_neighbours_Å": {"Cu–As": 2.32, "Cs–As": 3.63, "Cs–Cu": 3.64}, "neighbours": {"Cs1": "6 Cu at 3.93 Å, 6 Cs at 3.95 Å and 6 As at 4.13 Å [CsAs₆ octahedron, angles 82 to 98°]", "Cs2": "4 As (3 at 3.63 and 1 at 3.64 Å), 6 Cu at 3.64 Å and 4 Cs (1 at 3.77 and 3 at 3.95 Å)", "Cu": "2 As at 2.32 Å (180° apart), 4 Cu at 3.12 Å and 6 Cs (4 at 3.64 and 2 at 3.93 Å)", "As": "3 Cu at 2.32 Å and 7 Cs (3 at 3.63, 1 at 3.64 and 3 at 4.13 Å)"}, "lowest_mixture_of_other_formulas": [{"formula": "Cs5As4", "space_group": "C2/m", "share_of_atoms": 0.375, "formation_energy_eV_per_atom": -0.624, "structure_is_by_analogy": true}, {"formula": "Cs2CuAs", "space_group": "Cmcm", "share_of_atoms": 0.333, "formation_energy_eV_per_atom": -0.447, "structure_is_by_analogy": true}, {"formula": "Cu", "share_of_atoms": 0.292}], "energy_above_that_mixture_meV_per_atom": 12}, "structure": {"cell": {"a": 6.238, "c": 20.962}, "sites": [["Cs", "3a", 0, 0, 0], ["Cs", "6c", 0, 0, 0.4102], ["Cu", "9d", 0.5, 0, 0.5], ["As", "6c", 0, 0, 0.2367]], "relaxed_in": "r²SCAN+rVV10", "before_relaxation": {"source": "a calculated one, made by putting other elements into a structure from the Materials Project or the Crystallography Open Database and relaxing it with the learned potential PET-OMat", "space_group": "R-3m", "cell": {"a": 6.409, "c": 21.072}, "sites": [["Cs", "3a", 0, 0, 0], ["Cs", "6c", 0, 0, 0.4096], ["Cu", "9d", 0.5, 0, 0.5], ["As", "6c", 0, 0, 0.2355]]}}, "notes_on_the_results": {"notes": ["The relaxed crystal is itself among the listed phases, one built by analogy with a form of K₃Cu₃As₂.", "No moments survive from a start with parallel spins.", "The band gap is indirect, from the zone-boundary point k = (0, 0.5, 1) to the zone-boundary point k = (0, 0, 1.5). The least direct gap lies at the zone-boundary point k = (0, 0.5, 1). Here k is in the reciprocal axes of the conventional cell."], "on_the_method": {"known_error": "On compounds with a large volume per atom in our tests, it missed measured formation enthalpies by 0.06 eV per atom and volumes by 1.7% on average. Its competing phases and elements may have used any of our builds. Put on one zero, their energies agreed within 0.13 meV per atom in nine of ten, but about one magnetic run in fifty ended in another state."}}, "run_times": {"relaxation_and_ground_state": ["The learned potential PET-MAD, first guess at the structure, which DFT may not use (8 atoms): 13 s on 4 vCPUs (AMD EPYC).", "r²SCAN+rVV10 single point, 2 runs (8 atoms): 10 s (50 k-points, spin-polarised) and 12 s (196 k-points) on 4 vCPUs (Intel Xeon).", "r²SCAN+rVV10 relaxation (8 atoms, 50 k-points, 6 steps): 12 s on 4 vCPUs (Intel Xeon).", "r²SCAN+rVV10 single point with band energies, 2 runs (8 atoms, 50 k-points): 22 s (bands at 34 k-points) and 46 s (bands at 49 k-points) on 4 vCPUs (Intel Xeon).", "Together these used 7.7 vCPU-minutes."]}}